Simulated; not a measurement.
{"formula": "BaGeTeO6", "space_group": "P312", "property": "point defect", "of": {"defect": "Sm on Ba's site"}, "method": {"name": "r²SCAN supercell at one k-point, searched from several starting structures in PBEsol, relaxed in VASP, given its energies by single points in our DFT code, corrected for its size, and set against HSE06's band edges, with the 4f electrons of Sm held in the core, as many as Sm³⁺ has", "program": "VASP 6.6.1 for the supercells' structures, with our DFT code for their energies, our DFT code for the band edges and the permittivity, and pydefect 0.10.1 for the correction", "known_error": "This sort of defect wasn't checked systematically, but donors' levels deeper than 0.1 eV were 0.4 eV from measured ones on average, and anion vacancies' 0.6 eV; any level at which the 4f shell of Sm gains or loses an electron is missing, and so is any charge that needs one; formation energies were 0.5 eV off for Schottky and Frenkel pairs, nearly all in halides, and a like calculation of neutral oxygen vacancies was 0.8 eV off. All those tests but the oxygen vacancies' had VASP's energies for the supercells, and not our DFT code's. The cells weren't relaxed again in our DFT code, which would usually change the energies only slightly."}, "notes": ["Charges from +1 to −1 were calculated, in a supercell of 72 atoms whose images lie 10.2 Å apart. There, at one mean-value k-point, away from Γ, VASP relaxed ten defect structures with PBEsol, and then, with r²SCAN, the best at each charge that the defect held. A relaxation stops, often at its first step in the second functional, once it is predicted to gain under 4 meV more in the first or 8 meV in the second, and that gain is counted. One that runs out of steps may have up to 50 meV left. The size correction (after Kumagai and Oba) uses a static permittivity of 7.8 to 10.6 by axis.", "The competing phases have Sm only as trivalent, so a real phase with another valence could raise the defect's least cost.", "The 4f electrons of Sm are held in the core, so any band edge, level or trapping that they would bring is left out.", "The remaining notes are on the crystal's structure and ground state.", "The gap in r²SCAN is typically 20 to 30% too narrow, by our tests."], "caution": "Some of these results are doubtful; see the notes after them.", "structure": {"cell": {"a": 5.11, "c": 5.848}, "sites": [["Ba", "1a", 0, 0, 0], ["Ge", "1d", "1/3", "2/3", 0.5], ["Te", "1f", "2/3", "1/3", 0.5], ["O", "6l", 0.0039, 0.3885, 0.6856]], "relaxed_in": "r²SCAN", "starting_structure": "a calculated one, made by putting other elements into a structure from the Materials Project or the Crystallography Open Database and relaxing it with the learned potential PET-OMat"}, "values": {"host_band_gap_eV": 5.03, "stable_charges": null, "transition_levels": [{"charges": "+1/0", "above_valence_band_eV": null, "below_conduction_band_eV": null}, {"charges": "0/-1", "above_valence_band_eV": null, "below_conduction_band_eV": null}], "formation_energy_with_fermi_level_at_valence_band_top_eV": {"+1": -1.81, "0": null, "-1": 6.93}, "formation_energy_with_fermi_level_in_mid_gap_eV": 0.7, "growth_for_these_energies": {"favours_the_defect": "most", "chemical_potentials_from_elements_at_0_K_eV": {"Sm": -8.49, "Ba": -6.63}, "in_equilibrium_with": ["O₂ gas at 1000 K and 1 bar", "solid GeO₂ from the Materials Project", "solid Sm₂Te₄O₁₁ from the Materials Project", "solid Sm₂TeO₆ from the Materials Project"]}, "unpaired_electrons_outside_4f_shells": {"+1": 0, "0": 1, "-1": 0}}, "ground_state": {"method": "r²SCAN", "program": "our DFT code", "energy_above_hull_meV_per_atom": 0, "magnetic_order": "none"}, "notes_on_the_results": {"notes": ["Aligned by the mean electrostatic potential, HSE06's valence-band top lies 0.80 eV below r²SCAN's, and its conduction-band bottom 0.33 eV above r²SCAN's, whose gap is 3.89 eV with the supercell's settings. These values leave out spin–orbit coupling, which hardly changes the ground state's gap. Unless it is said below, a deep level stays put while those edges move, so its depth changes by that edge's shift.", "The formation energies and levels are from single points in our DFT code with r²SCAN, at the same k-point, on the structures that VASP relaxed: the perfect cell's and the defect's at charges of +1, 0 and −1, and also as the trapped electron distorts it. The elements' energies are our DFT code's too, as the chemical potentials are. The structures, the spins, the orbitals that decide which states count and the relaxation that follows a capture are VASP's. So are r²SCAN's own gap and band edges above. Our DFT code holds the 4f electrons of Sm in the core too, with an f projector that was set by agreement with VASP.", "The charges' crossing (+1/−1) lies 4.37 eV above the valence-band top.", "At a charge of +1, it has 6 O at 2.52 to 2.55 Å, where Ba had 6 O at 2.70 Å. At a charge of −1, it has 6 O at 2.09 to 2.76 Å, where Ba had 6 O at 2.70 Å, and one O atom has moved 0.7 Å towards the defect's site. At a charge of 0 the defect has the localised electron. 26% of its orbital is on one Te, with 59% in all on five O nearby. The Te's 6 bonds to O, of 1.92 to 1.98 Å, lengthen by between 0.03 and 0.28 Å.", "The following capture's numbers are only for information, and aren't settled, since the energy of one of its two charges isn't. At a charge of 0 the defect can capture a hole from the valence-band top, which frees 3.95 eV. The atoms then move, by 3.1 amu^½ Å in mass-weighted distance, and give 1.57 eV to phonons, so the emission peaks at 2.39 eV. Of that relaxation, 0.32 eV is the correction for the cell's size, mostly for the ions' polarisation beyond it. The motion and its forces are only those within the cell. By the forces that set off that motion, the phonons' mean energy is 62 meV, and so the Huang–Rhys factor is 25. That makes the band 0.74 eV wide at half its height in the cold, and 0.80 eV at 300 K. The two states' parabolas cross 0.91 eV up, which is the classical barrier to capture without light. Any error in HSE06's gap passes into these energies.", "At a charge of 0 the electron is loosely trapped. In our tests such ones came out up to 1.1 eV deeper than in HSE06, so that charge's energy and levels aren't settled.", "These numbers aren't settled, and are only for information. The charges that came out stable are +1, 0 and −1. With the Fermi level at the valence-band top, the formation energy came out at 2.14 eV at a charge of 0. A localised carrier's energy is from an orbital of the distorted cell without it, and moves with its band edge from r²SCAN to HSE06. Counted from the valence-band top, the runs put the level (+1/0) at 3.95 eV and the level (0/−1) at 4.78 eV.", "O₂ is taken as no richer than at 1000 K and 1 bar, and all else is at 0 K. With the Fermi level less than 1.81 eV above the valence-band top its energy is below zero, so it would form until it had pushed the Fermi level back.", "Only the nearest neighbours are listed, so longer bonds may be left out. HSE06 often makes so wide a gap too narrow, by a few tenths of an eV or, in the widest, by over 2 eV, so levels may lie further from one edge or both than is given, and one just inside the true gap may be missed. The edges' error also passes into the formation energies of charged states, and of those with a shallow or localised carrier.", "Another form of this crystal is 3 meV per atom lower, so this one may be unstable to a distortion that this supercell can't hold."]}, "run_times": {"this_property": ["Our DFT code, r²SCAN single point (9 atoms, 81 k-points): 8 s on 4 vCPUs (Intel Xeon).", "Our DFT code, HSE06 single point with band energies (9 atoms, 4×4×4 k-mesh, bands at 1 k-point): 23 s on 16 vCPUs (AMD EPYC).", "Our DFT code, r²SCAN single point with band energies (9 atoms, 180 k-points, bands at 4 k-points): 15 s on 4 vCPUs (AMD EPYC).", "Our DFT code, r²SCAN DFPT Γ-point phonons, permittivity and Born charges with their ground state (9 atoms, 81 k-points, further k-points of its own for the field's response): 20 s on 16 vCPUs (AMD EPYC).", "pydefect, finite-size charge corrections, 13 runs: 2 to 3 s each on 4 vCPUs, summing to 28 s.", "Our DFT code, r²SCAN single point, 4 runs (72 atoms, 1 k-point): from 22 s (charged cell) to 85 s (spin-polarised) on 16 vCPUs (Intel Xeon), summing to 3.4 min.", "Our DFT code, r²SCAN single point (72 atoms, 1 k-point): 35 s on 4 vCPUs (Intel Xeon).", "Our DFT code, r²SCAN single point with band energies (9 atoms, 180 k-points, bands at 18 k-points): 19 s on 4 vCPUs (Intel Xeon).", "Its runs, timed or not, include those on the perfect crystal, and any on an element, but not those behind its hull of competing phases."]}}